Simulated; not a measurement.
{"formula": "ScNiZn", "space_group": "Pnma", "property": "orbital make-up of the electronic states", "method": {"name": "r²SCAN, with Löwdin's projections of the states", "program": "our DFT code", "known_error": "In our tests on 61 crystals, our DFT code and VASP agreed within 0.05 eV on a centre and 1 point on a share nine times in ten, but another choice of orbitals often changes a share by 10 to 60% of itself, and typically moves a centre by 0.1 eV, or by 0.3 for an early metal's d and 0.7 for a metal's p."}, "notes": ["Our DFT code projects the states on free atoms' orbitals, made orthogonal by Löwdin's method, and our own script averages over energy, so counts and shares are approximate.", "A shell's centre is the mean energy of the middle 80% of its filled states, over all its element's atoms, and its marks are the means around their 10% and 90% points. Its count includes its share of the bonds, so a formally empty shell has one too.", "In our tests against measurement (in arXiv:1505.05245 and arXiv:2007.11150), r²SCAN put the d states of Zn and Cd 1.6 to 3.2 eV too high.", "Energies are from the Fermi level, and states are counted down to −12 eV, or −17 for Sc 3d and Zn 3d. A shell may have gaps between its marks, so its centre is a mean and needn't be a level. Weight in a distant band can pull a mark far out, and the centre too.", "Densities of states are of both spins, and are converged to about 5%, except beside narrow peaks and in dips. Those at the Fermi level are averaged over about 0.1 eV, so beside a steep edge they take in its tail.", "The rest of the states lies in shells that aren't named, such as most elements' outer s, or in no orbital, as between the atoms. Most metals' empty p shells aren't projected on, so their neighbours' counts and shares take in part of that weight.", "The d shell of Sc is wide enough to take in part of the neighbours' states, so its weight in the filled states and at the Fermi level can be too high."], "structure": {"cell": {"a": 6.297, "b": 3.809, "c": 7.643}, "sites": [["Sc", "4c", 0.0418, 0.25, 0.1805], ["Ni", "4c", 0.251, 0.25, 0.8682], ["Zn", "4c", 0.1384, 0.25, 0.5572]], "relaxed_in": "r²SCAN", "starting_structure": "a calculated one from the Open Quantum Materials Database"}, "values": {"filled_shells": {"Sc 3d": {"electrons_per_atom": 2.0, "centre_eV": -2.06, "lower_mark_eV": -4.8, "upper_mark_eV": -0.3}, "Ni 3d": {"electrons_per_atom": 9.0, "centre_eV": -2.0, "lower_mark_eV": -2.9, "upper_mark_eV": -1.3}, "Zn 3d": {"electrons_per_atom": 9.9, "centre_eV": -7.33, "lower_mark_eV": -7.6, "upper_mark_eV": -7.0}}, "states_at_the_fermi_level_per_eV_per_atom": 0.49, "mean_states_per_eV_per_atom_in_ranges_from_the_fermi_level": {"−1.5 to 0 eV": 0.6, "−0.3 to 0 eV": 0.55, "0 to 0.3 eV": 0.46, "0 to 1.5 eV": 0.69}, "shares_at_the_fermi_level_percent": {"Sc 3d": 44, "Ni 3d": 21, "Zn 3d": 1, "the rest": 34}, "states_at_the_fermi_level_per_eV_per_atom_of_its_element": {"Sc 3d": 0.65, "Ni 3d": 0.32, "Zn 3d": 0.009}}, "ground_state": {"method": "r²SCAN", "program": "our DFT code", "energy_above_hull_meV_per_atom": 20, "magnetic_order": "none"}, "notes_on_the_results": {"notes": ["Within 1.5 eV of the Fermi level the density of states, per eV and atom and averaged over about 0.1 eV, is highest (1.56) at the lower end of that range. Within 1.5 eV of the Fermi level it is lowest (0.42) at −1.05 eV.", "The remaining notes are on the crystal's structure and ground state.", "The crystal lies 20 meV per atom above another structure of this formula, one built by analogy with a form of ScPdZn, in space group Cmcm."]}, "run_times": {"this_property": ["Our DFT code, r²SCAN single point with density of states (12 atoms, 270 k-points, 1,683-point k-mesh for the density of states): 28 s on 16 vCPUs (AMD EPYC)."]}}